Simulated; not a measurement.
{"formula": "Sr3Ta6Si4O26", "space_group": "P-62m", "property": "point defect", "of": {"defect": "La on Sr's site"}, "method": {"name": "HSE06 supercell at one k-point, with the atoms held where r²SCAN left them after a search in PBEsol, and corrected for its size", "program": "VASP 6.6.1, with our DFT code for the band gap and the permittivities, and pydefect 0.10.1 for the correction"}, "notes": ["Charges from +1 to −1 were calculated, in a supercell of 117 atoms whose images lie 11.7 Å apart. There, at one mean-value k-point, away from Γ, VASP relaxed ten defect structures with PBEsol, and then, with r²SCAN, the best at each charge that the defect held. A relaxation stops, often at its first step in the second functional, once it is predicted to gain under 4 meV more in the first or 8 meV in the second, and that gain is counted. One that runs out of steps may have up to 50 meV left. The size correction (after Kumagai and Oba) uses a static permittivity of 30 to 71 by axis.", "Only the nearest neighbours are listed, so longer bonds may be left out.", "In such a compound of Ta, HSE06's gap may be too wide as well as too narrow, and the levels' depths err with it.", "The remaining notes are on the crystal's structure and ground state.", "In a wide-gap oxide of Ti, V, Nb, Ta, Mo or W, the gap in r²SCAN is typically 0 to 15% below the measured edge of absorption, by our tests."], "caution": "Some of these results are doubtful; see the notes after them.", "structure": {"cell": {"a": 8.932, "c": 7.633}, "sites": [["Sr", "3f", 0.3993, 0, 0], ["Ta", "6i", 0.7616, 0, 0.255], ["Si", "4h", "1/3", "2/3", 0.2891], ["O", "2d", "1/3", "2/3", 0.5], ["O", "3f", 0.7848, 0, 0], ["O", "3g", 0.713, 0, 0.5], ["O", "6i", 0.187, 0, 0.2713], ["O", "12l", 0.1774, 0.6868, 0.2061]], "relaxed_in": "r²SCAN", "starting_structure": "a measured one from the Crystallography Open Database"}, "values": {"host_band_gap_eV": 4.71, "stable_charges": null, "transition_levels": [{"charges": "+1/0", "above_valence_band_eV": null, "below_conduction_band_eV": null}]}, "ground_state": {"method": "r²SCAN", "program": "our DFT code", "energy_above_hull_meV_per_atom": 5, "magnetic_order": "none"}, "notes_on_the_results": {"notes": ["VASP then ran HSE06 on two of the defect's structures and on the perfect cell, with the atoms held. Those are the states that were stable in r²SCAN or might become so, with any other spin that lay lowest in PBEsol but that neither of the two could hold, and the hybrid hasn't tested any other charge. The valence-band top is the perfect cell's highest level, moved by r²SCAN's step from its k-point to the true top, and the gap of 4.7 eV is HSE06's by our DFT code. These values leave out spin–orbit coupling, which narrows the ground state's gap by 0.04 eV.", "The study in r²SCAN has these doubts. At a charge of 0 the electron settles on La, whose empty 4f levels r²SCAN puts too low, so that charge's energy and levels aren't settled. The hybrid ran only on its structures, so a level beside a charge of 0 isn't settled here either.", "As the Fermi level rises through the gap, the defect's charge seems to go from +1 to 0. (+1/0) is shallow: no deeper state of its electron was found, and a hydrogen-like model with a calculated band mass of 1.2 free-electron masses binds it by under 0.01 eV. No negative state was found to be stable in the gap (but no starting structure put a second electron into the first one's distortion).", "Counting from the valence-band top, the study from r²SCAN's energies, in the same gap, has (+1/0) at 4.48 eV. That study's energy at a charge of 0 isn't plain r²SCAN's, whose self-interaction tends to spread a carrier. The trapped electron's energy is taken from its orbital, as calculated in the same structure without that carrier. Not all of that study's levels are settled.", "At a charge of +1, it has 12 O at 2.55 to 2.93 Å, where Sr had 12 O at 2.74 to 3.09 Å, and lies 0.3 Å off the site.", "At a charge of 0, HSE06 leaves a force of 0.9 eV/Å, net of any in the perfect cell, on an atom of a localised state that misses being stable by 0.21 eV, so that state might gain up to some tenths of an eV by relaxing.", "Where La has a partly filled d or f shell, its levels are less sure, since its structures and spins come from semilocal functionals, and a hybrid too can misplace such a shell. At a charge of −1 the extra electrons spread widely from each of the search's usual starting structures that settled in PBEsol, whose conduction band lies too low. So four distorted starting structures were relaxed again at a k-point where that band lies 0.17 eV higher. None gave a settled structure with those electrons localised in the gap. A DX centre isn't ruled out."], "on_the_method": {"known_error": "Twenty donors' levels were 0.13 eV from measured ones on average, but the eight deeper than 0.1 eV were 0.3 off and the worst 1.2."}}, "run_times": {"this_property": ["Our DFT code, HSE06 single point (39 atoms, 3×3×3 k-mesh): 2.5 min on 16 vCPUs (AMD EPYC).", "Our DFT code, r²SCAN single point with band energies (39 atoms, 4×4×4 k-mesh, bands at 4 k-points): 16 s on 16 vCPUs (AMD EPYC).", "Our DFT code, r²SCAN DFPT Γ-point phonons, permittivity and Born charges with their ground state (39 atoms, 3×3×3 k-mesh, further k-points of its own for the field's response): 2.7 min on 16 vCPUs (AMD EPYC).", "pydefect, finite-size charge corrections, 15 runs: 2 to 4 s each on 4 vCPUs (AMD EPYC), summing to 40 s.", "Its runs, timed or not, include those on the perfect crystal, and the semilocal search for the defect's structures."]}}